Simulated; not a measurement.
{"formula": "Eu4AmO(BO3)3", "space_group": "Cm", "property": "vacancy", "of": {"defect": "Eu vacancy", "charge": 0}, "method": {"name": "r²SCAN supercell, relaxed in a fixed cell", "program": "dft", "known_error": "In 25 pure metals the vacancy's energy was 0.3 eV from the measured one on average and up to 1.1 eV off; no alloy or metallic compound was checked, and of magnetic compounds only two oxides, whose O vacancies were 0.3 and 0.9 eV too high."}, "notes": ["An element's sites are numbered in the order in which the structure lists them.", "The values leave out spin–orbit coupling.", "The remaining notes are on the crystal's structure and ground state.", "Nearly all the compounds of Am from which the hull is built are copies of like elements' compounds, so a missing competing phase is likelier than usual.", "r²SCAN can make the volume of a compound of divalent Eu 5% too small.", "A partly filled 5f shell has several states in r²SCAN, and a calculation can end in one that is up to 0.1 eV per atom above the lowest, with another gap and another ranking of the magnetic orders. In our tests against measurement, r²SCAN bound trivalent americium too weakly, by about 0.8 eV for each Am atom, and tetravalent by 0.4. So it can make americium divalent where it really isn't.", "The ground state's moments on americium are the spins alone, without the orbital moments that spin–orbit coupling brings. In trivalent americium, the usual kind, the orbital moment cancels the spin, so americium may really have no moment.", "r²SCAN can give a metal moments that are too large, or that the real one lacks, and can choose the wrong order."], "caution": "The crystal's structure or ground state is in some doubt; see the notes after the results.", "values": {"formation_energy_with_its_atom_put_in_its_element_eV": null, "element_as": null, "change_of_net_moment_muB": null}, "structure": {"cell": {"a": 8.395, "b": 16.546, "c": 3.759, "beta": 101.45}, "sites": [["Eu", "4b", 0, 0.1123, 0], ["Eu", "4b", 0.1072, 0.3231, 0.3204], ["Am", "2a", 0.353, 0, 0.6697], ["B", "2a", 0.7325, 0, 0.3741], ["B", "4b", 0.2972, 0.1977, 0.7492], ["O", "2a", 0.1775, 0, 0.085], ["O", "2a", 0.5654, 0, 0.2883], ["O", "4b", 0.1444, 0.1779, 0.5556], ["O", "4b", 0.3177, 0.4277, 0.4178], ["O", "4b", 0.3168, 0.2685, 0.9455], ["O", "4b", 0.4287, 0.1473, 0.7432]], "relaxed_in": "r²SCAN", "starting_structure": "a guess, made by putting other elements into another crystal's structure, with its cell estimated from like compounds, by learned potentials and a fit to DFT's volumes"}, "ground_state": {"method": "r²SCAN", "program": "dft", "energy_above_hull_meV_per_atom": 2, "magnetic_order": "ferromagnetic", "kind_of_order_is_decided_in_this_method": false}, "notes_on_the_results": {"notes": ["Its energy isn't settled. The relaxation of one of its forms didn't finish, and that may lie lower than the rest. Its run on the final, finer k-points didn't finish, which leaves only its energy on the relaxation's. With the atom put back, the supercell doesn't return to the crystal's state, but stays 11.32 eV above it. It changes the moments of atoms over 5.1 Å away by up to 11.6 μB, so the supercell has left the crystal's magnetic state. In a supercell of 54 atoms that repeats every 9.7 Å, the calculation gave 2.53 eV for the vacancy on Eu2, against distorted bcc Eu (space group Cmme, antiferromagnetic in r²SCAN). Relaxed again without the vacancy, the supercell stays 11.32 eV above the undistorted crystal, so the vacancy is set against the undistorted one, with only 0.05 eV taken off for that. The cell's net moment changed by −48.70 μB. A lone vacancy's energy in this crystal may be very different, so nothing here counts as a value. A learned potential (PET-OMat) didn't learn Am, so DFT started from the undistorted crystal. Other minima weren't looked for, and one may be lower.", "The remaining notes are on the crystal's structure and ground state.", "The magnetic order is undecided, since the lowest states are too close to rank with confidence.", "The ground state's Fermi level lies less than 0.1 eV below a gap of about 0.4 eV, with 1 hole between them for every 18 atoms. r²SCAN puts europium's filled 4f states too high, which often closes a gap, and then makes its magnetic order unreliable. In that functional the crystal's electrons nearly fill whole bands, so the real one may well be a semiconductor. r²SCAN puts the filled 5f levels of americium too high and the empty ones too low, which can close a gap, and then makes its magnetic order unreliable. Such salts are usually insulators, so the real crystal may well have a gap."]}, "run_times": {"this_property": ["Choice of a supercell: 2 s on 16 vCPUs (AMD EPYC).", "r²SCAN relaxation in a fixed cell, with its SCF unconverged, 3 runs (3×3×3 k-mesh, spin-polarised): from 8.2 min (54 atoms) to 30 min (53 atoms) on 16 vCPUs, summing to 53 min.", "r²SCAN relaxation in a fixed cell, unfinished (53 atoms, 3×3×3 k-mesh, spin-polarised): 5.0 h on 32 vCPUs (Intel Xeon).", "r²SCAN relaxation in a fixed cell, 2 runs (3×3×3 k-mesh, spin-polarised): 3.5 h (54 atoms, 10 steps) and 3.7 h (53 atoms, 9 steps) on 32 vCPUs (Intel Xeon).", "r²SCAN single point, with its SCF unconverged, 2 runs (spin-polarised): 8.2 min (54 atoms, 3×3×3 k-mesh) and 64 min (18 atoms, 576 k-points) on 16 vCPUs.", "r²SCAN single point, with its SCF unconverged, 2 runs (53 atoms, 192 k-points, spin-polarised): 1.7 to 2.0 h each on 32 vCPUs (Intel Xeon).", "r²SCAN single point, 2 runs (spin-polarised): 48 min (18 atoms, 576 k-points) and 2.0 h (54 atoms, 3×3×3 k-mesh) on 32 vCPUs.", "r²SCAN single point (18 atoms, 81 k-points, spin-polarised): 2.6 min on 16 vCPUs (Intel Xeon).", "r²SCAN single point, out of memory (53 atoms, 192 k-points, spin-polarised): 3 s on 32 vCPUs (Intel Xeon).", "Together these used 631 vCPU-hours.", "Its runs, timed or not, include those on the perfect crystal, but not any shared ones behind its element's energy."]}}